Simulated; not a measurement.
{"formula": "HfTiRh2", "space_group": "P4/mmm", "property": "optical response and colour of a metal", "method": {"name": "r²SCAN", "program": "dft", "known_error": "In our tests on 21 metals, its reflectance near 633 nm missed the measured one by 4 percentage points in the median, but by 19 to 28 in copper, TiN and AuAl₂, and in an earlier test by 38 in VN."}, "notes": ["The spectrum is that of independent particles, without local fields or spin–orbit coupling. The free electrons' damping isn't calculated, but taken as 0.1 eV. The transitions between bands are smeared by 0.1 eV, and their lifetimes, which would smooth peaks and dips, are left out.", "A reflectance is a flat surface's at normal incidence, and the colour is that of its mirror reflection in daylight. They and ε are means over polarisations. The film is free-standing and has that mean ε, and the sunlight is AM1.5G. The sphere is far smaller than the wavelength, and a value for a range is a mean over photon energy. The dip is the lowest clear local minimum from 390 to 750 nm, and its place is only rough.", "The lowest plasmon is taken as the first energy at which ε₁ rises through zero with an ε₂ under 2, or under 5 if that zero is sharp. The strongest peak of energy loss can lie far higher. Over 8 eV ε₁ often grazes zero, so the plasmon can be many eV wide, and another zero could have counted. Its energy hasn't been tested against measurement."], "values": {"unscreened_plasma_energy_of_free_electrons_eV": 4.91, "least_unscreened_plasma_energy_over_polarisations_eV": 4.8, "polarisation_of_plasmon_and_onset": "none, as they are those of the mean ε", "lowest_plasmon_eV": 12.7, "interband_onset_eV": null, "reflectance_percent": {"450 nm": 45, "550 nm": 53, "633 nm": 54, "650 nm": 54}, "permittivity_at_633_nm": {"ε1": 2.0, "ε2": 22}, "dip_in_reflectance": {"wavelength_nm": 440, "reflectance_percent": 44}, "interband_ε2": {"0.5 eV": 36, "0.75 eV": 36, "1 eV": 34, "1.25 eV": 36, "1.5 eV": 27, "2 eV": 23, "3 eV": 16, "5 eV": 14}, "colour_CIELAB": {"L*": 78, "a*": 0, "b*": 7, "C*": 7}, "sunlight_absorbed_by_an_opaque_piece_percent": 42, "daylight_through_a_10_nm_film_percent": 23, "width_of_hyperbolic_range_eV": 0.0, "absorption_of_a_small_sphere_in_water_um2_per_um3": {"400 to 700 nm": 13, "700 to 1350 nm": 4.8}, "mean_interband_ε2_from_800_to_2500_nm": 34}, "structure": {"cell": {"a": 3.018, "c": 6.976}, "sites": [["Hf", "1a", 0, 0, 0], ["Ti", "1b", 0, 0, 0.5], ["Rh", "2h", 0.5, 0.5, 0.2778]], "relaxed_in": "r²SCAN", "starting_structure": "a calculated one from the Alexandria database"}, "ground_state": {"method": "r²SCAN", "program": "dft", "energy_above_hull_meV_per_atom": 61, "magnetic_order": "none"}, "notes_on_the_results": {"notes": ["The free electrons' plasma energy is 4.91 eV (4.8 across c and 5.1 along c). The mean ε₁ first rises through zero at 1.02 eV, but with an ε₂ of 37 that is too damped to count as a plasmon. The lowest zero that is sharp, or has little loss, is the plasmon at 12.70 eV.", "Up to 8 eV, the mean ε₂ of the transitions between bands has a local peak of 22 at 4.0 eV. It is already over 1 at 0.3 eV, the lowest energy that is looked at, so no onset is given. A clear window, in which it stays under 1 just above the plasmon, is looked for only where the plasmon lies under 5 eV.", "At 633 nm, depending on the polarisation, it reflects 55% across c and 52% along c, a contrast of 3 points.", "The absorption of a small sphere of it in water has no strong, clear peak between 0.5 and 5 eV, but rises to 37 μm² per μm³ by 5 eV. The sphere's plasmon needs ε₁ near −3.5 and a small ε₂.", "From 0.97 eV to 1.28 eV, ε₁ is negative for one polarisation and positive for another, and that is the widest of several such stretches. But to count as hyperbolic it has to be larger in size than ε₂ in both, and no such range is 0.05 eV wide. Within that stretch it comes nearest at 1.12 eV, where ε is 4.6 + 39i across c and −4.7 + 35i along c."]}, "run_times": {"this_property": ["r²SCAN single point with independent-particle optics (4 atoms, 968 k-points, 484-point k-mesh for the optics, 77 bands, k·p interpolation between the k-points): 39 s on 4 vCPUs (Intel Xeon)."]}}